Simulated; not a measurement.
{"formula": "SnGeTe2", "space_group": "R3m", "property": "point defect", "of": {"defect": "Ge on Sn's site"}, "method": {"name": "HSE06 supercell at one k-point, with the atoms held where r²SCAN+rVV10 left them after a search in PBEsol, and corrected for its size", "program": "VASP 6.6.1, with our DFT code for the band gap and the permittivities, and pydefect 0.10.1 for the correction", "known_error": "This sort of defect wasn't checked systematically, but donors' levels deeper than 0.1 eV were 0.3 eV from measured ones on average, and anion vacancies' 0.5 eV."}, "notes": ["Charges from +2 to −2 were calculated, in a supercell of 48 atoms whose images lie 12.0 Å apart. There, at one mean-value k-point, away from Γ, VASP relaxed 14 defect structures with PBEsol, and then, with r²SCAN+rVV10, the best at each charge that the defect held. A relaxation stops, often at its first step in the second functional, once it is predicted to gain under 4 meV more in the first or 8 meV in the second, and that gain is counted. One that runs out of steps may have up to 50 meV left. The size correction (after Kumagai and Oba) uses a static permittivity of 23 to 30 by axis.", "An electron that might trap itself beside it wasn't sought. Only the nearest neighbours are listed, so longer bonds may be left out.", "The remaining notes are on the crystal's structure and ground state.", "With spin–orbit coupling a gap in r²SCAN+rVV10 is usually too narrow, so it needn't be nearer the real one than the gap without."], "caution": "The crystal's structure or ground state is in some doubt; see the notes after the results.", "structure": {"cell": {"a": 4.184, "c": 24.708}, "sites": [["Sn", "3a", 0, 0, 0], ["Ge", "3a", 0, 0, 0.1752], ["Te", "3a", 0, 0, 0.5974], ["Te", "3a", 0, 0, 0.7841]], "relaxed_in": "r²SCAN+rVV10", "starting_structure": "a calculated one from the Alexandria database"}, "values": {"host_band_gap_eV": 0.28, "stable_charges": [0], "transition_levels": []}, "ground_state": {"method": "r²SCAN+rVV10", "program": "our DFT code", "energy_above_hull_meV_per_atom": 63, "magnetic_order": "none"}, "notes_on_the_results": {"notes": ["VASP then ran HSE06 on two of the defect's structures and on the perfect cell, with the atoms held. Those are the states that were stable in r²SCAN or might become so, and the hybrid hasn't tested any other charge. The valence-band top is the perfect cell's highest level, moved by r²SCAN's step from its k-point to the true top, and the gap of 0.3 eV is HSE06's by our DFT code. Spin–orbit coupling is left out, and may narrow that gap by up to a few tenths of an eV.", "The defect is neutral at every Fermi level, with no level found in the gap. No positive state was found to be stable in the gap. No negative state was found to be stable in the gap (though the crossing (0/−2) lies only 0.04 eV inside the conduction band).", "Counting from the valence-band top, the study from r²SCAN+rVV10's energies, in the same gap, has (0/−2) at 0.23 eV.", "At a charge of 0, it has 3 Te at 2.77 Å, where Sn had 3 Te at 2.96 Å.", "The remaining notes are on the crystal's structure and ground state.", "Another structure of this formula, one from Alexandria in space group R-3m, lies 27 meV per atom below the crystal.", "In r²SCAN+rVV10, a gap as narrow as this crystal's is often half the real one, or less."]}, "run_times": {"this_property": ["Our DFT code, r²SCAN single point, 2 runs (4 atoms): 3 s (100 k-points) and 6 s (392 k-points) on 4 vCPUs (AMD EPYC).", "Our DFT code, r²SCAN single point with band energies, 6 runs (4 atoms): from 4 s (242 k-points, bands at 9 k-points) to 9 s (242 k-points, bands at 151 k-points) on 4 vCPUs (AMD EPYC), summing to 40 s.", "Our DFT code, HSE06 single point with band energies (4 atoms, 196 k-points, bands at 7 k-points): 1.7 min on 16 vCPUs (AMD EPYC).", "Our DFT code, r²SCAN DFPT Γ-point phonons, permittivity and Born charges with their ground state (4 atoms, 242 k-points, 1,024-point k-mesh for the density and further k-points of its own for the field's response): 35 s on 16 vCPUs (AMD EPYC).", "pydefect, finite-size charge corrections, 15 runs: 2 to 3 s each on 4 vCPUs, summing to 36 s.", "Its runs, timed or not, include those on the perfect crystal, and the semilocal search for the defect's structures."]}}